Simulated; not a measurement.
{"series": "CH3OH* → CH2OH* + H* on Ir(211)", "what_changes": "the layer that covers the face", "about": "These values are gathered from the members' own records, and the series may have further members that aren't given here. A pair of members is compared in the methods that have both. The methods disagree on it if two put it in opposite orders, each by more than any stated margin, and it's otherwise too close to tell if one is within that margin. Signs are counted likewise. A percentage is null where the mean size is within the margin. Agreement between methods doesn't show that they're right.", "quantities": [{"quantity": "the top above the free molecule, in eV", "methods_and_checks": ["Plane-wave PAW DFT. rev-vdW-DF2 made the structures and vibrations, from starts that learned potentials proposed, and r²SCAN+rVV10, optB88-vdW and RPBE are single points on those structures. optB88-vdW is close kin to rev-vdW-DF2, so their agreement shows little. RPBE has no dispersion, so it binds large fragments too weakly, to the slab and to each other. A star marks what is adsorbed. Energies are electronic, with no zero-point energy unless they say so. PET-MAD ran with D3 dispersion. A covered cell keeps its whole layer, and no barrier to getting through that is counted. Against 15 barriers of small molecules on Ru, Rh, Ir and NiAl, derived from measurements (three are those of functionals that match molecular beams, one of them RPBE), the mean absolute error was 0.41 eV (46% of the mean size) in rev-vdW-DF2, 0.50 (55%) in r²SCAN+rVV10, 0.35 (39%) in optB88-vdW and 0.16 (18%) in RPBE. On average rev-vdW-DF2 put the 7 from the gas 0.56 eV (77%) too low, the 5 splittings on the surface 0.29 eV (31%) too low and the 3 recombinations 0.28 eV (22%) too high. In rev-vdW-DF2, 29 differences between them of over 0.2 eV (0.87 on average) were 58% off, and 86% had the right sign. So rev-vdW-DF2 missed our pass mark (0.2 eV and 25%, with differences under 50% off and 85% right in sign). RPBE met it. Trends between faces are barely tested. No measured case had a halogen, a precursor or a large ligand, or was on Mo or a silicide. That check is of clean faces. Among spectators only two values were checked, water's binding among O on Ru and CO's barrier to burning among O on Rh (with 0.44 of a layer, against the measured 0.5), and the mean absolute error was 0.18 eV (20% of the mean size) in rev-vdW-DF2, 0.33 (37%) in r²SCAN+rVV10, 0.18 (21%) in optB88-vdW and 0.27 (30%) in RPBE. These are too few for a pass."], "members": [{"member": "none", "rev-vdW-DF2": -0.46, "r²SCAN+rVV10": -0.72, "optB88-vdW": -0.37, "RPBE": 0.29}, {"member": "(Cp)*, 3 in the cell, or 1.6 a nm² (Cp is cyclopentadienyl, C5H5)", "note": "Its own record lists doubts.", "rev-vdW-DF2": -0.3, "r²SCAN+rVV10": -0.51, "optB88-vdW": -0.26, "RPBE": 0.46}, {"member": "(EtCp)*, 3 in the cell, or 1.6 a nm² (EtCp is ethylcyclopentadienyl, C7H9)", "note": "Its own record lists doubts.", "rev-vdW-DF2": -0.27, "r²SCAN+rVV10": -0.48, "optB88-vdW": -0.24, "RPBE": 0.48}, {"member": "(MeCp)*, 3 in the cell, or 1.6 a nm² (MeCp is methylcyclopentadienyl, C6H7)", "note": "Its own record lists doubts.", "rev-vdW-DF2": -0.19, "r²SCAN+rVV10": -0.46, "optB88-vdW": -0.13, "RPBE": 0.58}, {"member": "acac*, 3 in the cell, or 1.6 a nm² (acac is acetylacetonate, C5H7O2)", "note": "Its own record lists doubts. ", "rev-vdW-DF2": -0.43, "r²SCAN+rVV10": -0.59, "optB88-vdW": -0.4, "RPBE": 0.14}, {"member": "hfac*, 3 in the cell, or 1.6 a nm² (hfac is hexafluoroacetylacetonate, C5HO2F6)", "note": "Its own record lists doubts.", "rev-vdW-DF2": -0.96, "r²SCAN+rVV10": -1.24, "optB88-vdW": -0.84, "RPBE": -0.16}, {"member": "CH2CHCH2*, 2 in the cell, or 1.8 a nm²", "note": "Its own record lists doubts.", "rev-vdW-DF2": -0.23, "r²SCAN+rVV10": -0.44, "optB88-vdW": -0.18, "RPBE": 0.62}, {"member": "CO*, 10 in the cell, or 9.1 a nm²", "note": "Its own record lists doubts.", "rev-vdW-DF2": 0.3, "r²SCAN+rVV10": 0.02, "optB88-vdW": 0.38, "RPBE": 1.69}, {"member": "F*, 14 in the cell, or 12.8 a nm²", "note": "Its own record lists doubts.", "rev-vdW-DF2": -1.03, "r²SCAN+rVV10": -0.95, "optB88-vdW": -0.93, "RPBE": -0.12}], "agreement": {"margin": 0.05, "all methods but RPBE": {"on_each_member's_sign": {"agree": 8, "disagree": 0, "too_close_to_tell": 1}, "on_each_pair's_order": {"agree": 29, "disagree": 1, "too_close_to_tell": 6}}, "all methods": {"on_each_member's_sign": {"agree": 2, "disagree": 6, "too_close_to_tell": 1}, "on_each_pair's_order": {"agree": 29, "disagree": 2, "too_close_to_tell": 5}}, "r²SCAN+rVV10 against rev-vdW-DF2": {"on_each_member's_sign": {"agree": 8, "disagree": 0, "too_close_to_tell": 1}, "on_each_pair's_order": {"agree": 29, "disagree": 1, "too_close_to_tell": 6}, "mean_difference": -0.2, "mean_absolute_difference_as_percent_of_the_mean_size": 47.0, "mean_absolute_difference_in_changes_between_members_as_percent_of_their_mean_size": 23.9}, "optB88-vdW against rev-vdW-DF2": {"on_each_member's_sign": {"agree": 9, "disagree": 0}, "on_each_pair's_order": {"agree": 32, "disagree": 0, "too_close_to_tell": 4}, "mean_difference": 0.0667, "mean_absolute_difference_as_percent_of_the_mean_size": 14.4, "mean_absolute_difference_in_changes_between_members_as_percent_of_their_mean_size": 8.5}, "RPBE against rev-vdW-DF2": {"on_each_member's_sign": {"agree": 3, "disagree": 6}, "on_each_pair's_order": {"agree": 31, "disagree": 0, "too_close_to_tell": 5}, "mean_difference": 0.839, "mean_absolute_difference_as_percent_of_the_mean_size": 181.1, "mean_absolute_difference_in_changes_between_members_as_percent_of_their_mean_size": 48.5}}}]}